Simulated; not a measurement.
{"material": "amorphous SiO₂/largely crystalline HfO₂ with an oxide layer of 50% Ag and 50% Dy", "family": "dipole layers between amorphous silica and largely crystalline hafnia", "design": {"dopant": "Ag", "codopant": "Dy", "share": 50}, "added_cations_1e14_per_cm2": {"Ag": 3.63, "Dy": 3.63}, "method": "Learned potentials made this structure. NEP89 quenched the two films, and PET-MAD relaxed them, and then, with every mass set to 25 u, melted the middle of the stack at 5000 K, held it at 3200 K for 4.5 ps, cooled it to 1400 K in 9 ps and then to 100 K, and relaxed it. r²SCAN in our DFT code at 500 eV (PAW, Γ point, dipole correction) then relaxed it for up to 12 steps, towards 0.12 eV/Å. Atoms tagged 0 stayed where the potentials put them, and those tagged 2 moved as one body. The undoped stacks' and crystalline oxides' values were calculated beforehand in our DFT code, with the same PAW files. A threshold shift is the vacuum step of a blank, which is the same stack with a layer of HfO₂, less this stack's. The learned potential is poor for open 4f shells, so it melted Y in place of Dy, and only the DFT relaxation tells the two apart. There Dy is trivalent, with its 4f electrons held in the core, so their levels are left out of the gap.", "check_against_measurements": "This method missed its check: for six elements, differences between mean shifts were 0.32 V off, where 0.25 was allowed and predicting no change gives 0.44. That supports a large change's direction, and not its size. The other quantities are unchecked. No measured shift was compared for Ag. Measured with Dy alone, in other stacks: about −0.25 V from a 1 nm cap, of which an unknown share reached the interface (Van Elshocht et al., Journal of Vacuum Science and Technology B 27, 209, 2009).", "limits": "There is no silicon channel, gate metal or fixed charge, and the layer was put at the interface by hand. The potentials have no explicit long-range electrostatics. PET-MAD's energies favour large dipoles more than r²SCAN's do, so it probably exaggerates differences between layers. The slab's free faces can set its gap. The melt's height is fixed by an assumed volume for each oxide, which the added thickness mostly repeats.", "note": "This is one small glass. Its step scatters from glass to glass by 0.6 to 1.2 V, depending on the layer, so only the mean of many is a prediction. A state's shares are as our DFT code divides it among the atoms, and another division would give other shares.", "caution": "Some of these results are doubtful; see the notes after them.", "zero_of_the_shifts": "The blank only adds HfO₂ to HfO₂, which should shift nothing, yet its vacuum step lies 0.26 ± 0.05 V from that of the stack with no layer, for an unknown cause. So the zero of these shifts is unsure by about that much, and those from the blank were mostly more negative than the measured ones.", "threshold_shift_of_all_cells_V": {"mean": -0.834, "standard_error": 0.084, "cells": 120, "mean_from_the_stack_with_no_layer": -0.566}, "r2SCAN": {"vacuum_step_hafnia_less_silica_eV": 0.35, "slab_gap_eV": 2.383, "highest_filled_state_shares": {"O": 0.51, "Si": 0.01, "Hf": 0.02, "Ag": 0.46, "Dy": 0.0}, "lowest_empty_state_shares": {"O": 0.43, "Si": 0.04, "Hf": 0.03, "Ag": 0.5, "Dy": 0.01}, "threshold_shift_V": -1.72, "largest_force_left_eV_per_angstrom": 0.117, "dopants": {"Ag": {"effective_coordination_number": 3.29, "oxygen_bond_angstrom": 2.328, "share_of_its_oxygens_on_Si": 0.64, "share_of_its_oxygens_on_Hf": 0.57}, "Dy": {"effective_coordination_number": 5.5, "oxygen_bond_angstrom": 2.259, "share_of_its_oxygens_on_Si": 0.28, "share_of_its_oxygens_on_Hf": 0.72}}, "Si_O_Si_bridges": 43, "oxygens_on_one_Si": 10, "O_O_bonds": 0}, "structure_from_the_learned_potentials": {"cell_angstrom": [10.5, 10.5, 29.0], "elements": "O O Si O O O O Si Si O O Si O O O Si O O Si Si Si O O Si O O O Si O O Si Si O O O O O Si Si O O O Si Si O O Si O O Si O O O O O O O O O Si O Si Si O O O O Si Si O O Si Hf O O O Hf Hf O O O Hf O Hf O Hf Hf O O Hf Hf O O O O Hf O O O O Hf Hf O Hf Hf O O O O O O O O O Hf Hf Hf Hf O O O O O Hf O O Hf O O O O Hf O O O Hf Hf O O O Hf O O O Ag O Ag Dy O O Dy O O O Ag Ag O Dy Dy O", "tags": "1000101110101100011011011111001100111011010100010001010111100101000010001122121211112122222221222112121221121122111212221221111111121222112212211111111111111111", "positions_angstrom": [[10.008, 3.134, 10.057], [0.514, 7.755, 8.151], [7.578, 5.099, 6.19], [5.448, 2.96, 7.544], [9.759, 0.739, 11.32], [6.96, 9.418, 5.972], [9.644, 4.46, 16.812], [9.373, 4.467, 10.716], [2.694, 0.509, 9.608], [1.35, 4.02, 5.605], [6.469, 10.331, 14.838], [0.034, 3.964, 6.59], [1.347, 1.352, 9.875], [4.067, 0.838, 14.227], [3.249, 5.728, 5.836], [6.077, 6.374, 8.443], [7.47, 6.648, 5.616], [9.928, 5.868, 9.989], [10.259, 1.549, 9.994], [3.808, 7.034, 6.6], [4.141, 4.069, 11.526], [4.34, 3.742, 9.946], [5.039, 7.69, 5.771], [8.531, 10.092, 11.364], [9.69, 4.583, 12.308], [7.153, 0.497, 11.087], [3.685, 2.814, 12.46], [6.741, 5.44, 11.266], [6.71, 7.757, 7.876], [0.316, 5.029, 7.781], [6.783, 10.082, 9.732], [4.336, 9.2, 11.235], [4.504, 6.445, 7.974], [2.979, 3.756, 7.677], [8.172, 9.195, 9.994], [3.202, 10.381, 11.028], [7.768, 4.362, 10.572], [4.164, 3.02, 8.501], [3.147, 4.667, 15.72], [5.051, 9.486, 12.639], [4.05, 3.232, 5.353], [1.979, 6.251, 9.587], [5.555, 2.891, 5.938], [5.042, 10.014, 14.188], [9.461, 0.794, 8.784], [3.743, 1.508, 8.909], [9.966, 0.881, 7.254], [5.392, 9.305, 10.014], [0.534, 10.145, 6.942], [2.902, 4.169, 6.085], [2.411, 9.718, 8.681], [6.09, 6.269, 10.032], [6.595, 4.036, 5.425], [5.574, 4.61, 12.047], [0.008, 2.388, 6.978], [4.064, 3.48, 15.0], [8.989, 9.186, 12.579], [1.188, 7.21, 11.97], [3.621, 7.753, 11.16], [0.559, 6.25, 8.792], [9.084, 4.483, 6.024], [3.408, 2.293, 14.004], [1.488, 8.949, 7.595], [3.006, 5.232, 11.728], [8.576, 0.774, 6.444], [6.12, 1.372, 5.762], [6.996, 5.216, 7.725], [7.029, 0.372, 6.698], [2.432, 6.644, 11.112], [2.605, 8.134, 6.709], [6.599, 0.377, 8.323], [6.583, 7.89, 6.252], [0.444, 2.57, 16.686], [7.714, 7.302, 17.654], [6.557, 5.594, 23.639], [1.638, 0.346, 21.833], [8.934, 0.336, 19.322], [2.749, 9.092, 22.115], [8.334, 2.067, 20.091], [9.415, 3.844, 21.635], [7.519, 6.335, 12.309], [5.893, 4.028, 19.727], [6.859, 2.888, 15.362], [2.6, 3.867, 18.961], [4.115, 2.096, 23.603], [5.964, 4.225, 16.503], [0.162, 0.342, 23.22], [4.168, 0.346, 21.639], [9.363, 2.095, 23.594], [2.752, 2.095, 22.124], [7.999, 5.593, 22.111], [9.362, 5.598, 23.59], [6.558, 9.088, 23.64], [4.037, 0.354, 18.348], [1.306, 2.094, 23.647], [5.413, 0.34, 23.224], [4.165, 3.842, 21.64], [5.439, 8.649, 19.493], [2.318, 5.761, 14.858], [6.884, 3.841, 21.832], [7.046, 7.353, 19.478], [5.412, 7.34, 23.218], [7.074, 3.833, 18.123], [5.413, 3.842, 23.225], [8.001, 2.092, 22.117], [2.618, 2.101, 19.976], [7.838, 5.478, 20.012], [1.635, 3.844, 21.834], [9.518, 6.257, 14.58], [8.028, 9.113, 20.02], [9.412, 7.342, 21.628], [6.885, 0.342, 21.83], [2.725, 5.625, 19.9], [9.282, 9.839, 16.049], [3.086, 7.538, 15.726], [0.16, 3.843, 23.223], [9.141, 6.356, 16.518], [2.749, 5.595, 22.117], [1.304, 5.596, 23.641], [9.416, 0.347, 21.632], [0.096, 7.462, 17.211], [4.163, 7.341, 21.633], [6.558, 2.09, 23.644], [5.573, 0.277, 19.5], [1.498, 0.858, 17.143], [0.246, 10.008, 18.873], [2.213, 0.352, 19.077], [7.137, 0.337, 18.212], [5.653, 2.133, 20.101], [4.49, 3.79, 18.241], [9.392, 1.725, 17.734], [0.16, 7.343, 23.215], [2.724, 9.102, 20.019], [1.632, 7.344, 21.823], [4.115, 9.091, 23.59], [7.999, 9.092, 22.109], [0.422, 9.366, 16.84], [3.055, 7.781, 17.626], [6.883, 7.342, 21.822], [1.307, 9.09, 23.64], [3.775, 7.418, 19.444], [9.364, 9.094, 23.585], [4.113, 5.596, 23.595], [7.249, 5.477, 15.738], [6.772, 8.508, 16.14], [4.475, 8.719, 15.014], [0.13, 1.165, 13.42], [7.874, 1.031, 16.127], [0.7, 3.34, 18.662], [5.387, 6.092, 19.415], [9.514, 7.052, 12.601], [1.836, 2.343, 14.391], [2.199, 3.95, 16.828], [9.618, 2.332, 15.104], [1.48, 9.184, 13.117], [1.132, 4.414, 13.391], [1.656, 8.844, 15.276], [8.516, 4.15, 14.454], [9.148, 3.79, 19.122], [4.342, 5.641, 16.258]]}, "structure_after_r2SCAN": {"cell_angstrom": [10.5, 10.5, 29.0], "elements": "O O Si O O O O Si Si O O Si O O O Si O O Si Si Si O O Si O O O Si O O Si Si O O O O O Si Si O O O Si Si O O Si O O Si O O O O O O O O O Si O Si Si O O O O Si Si O O Si Hf O O O Hf Hf O O O Hf O Hf O Hf Hf O O Hf Hf O O O O Hf O O O O Hf Hf O Hf Hf O O O O O O O O O Hf Hf Hf Hf O O O O O Hf O O Hf O O O O Hf O O O Hf Hf O O O Hf O O O Ag O Ag Dy O O Dy O O O Ag Ag O Dy Dy O", "tags": "1000101110101100011011011111001100111011010100010001010111100101000010001122121211112122222221222112121221121122111212221221111111121222112212211111111111111111", "positions_angstrom": [[10.034, 3.17, 9.931], [0.514, 7.755, 8.151], [7.578, 5.099, 6.19], [5.448, 2.96, 7.544], [9.709, 0.85, 11.326], [6.96, 9.418, 5.972], [9.897, 4.79, 16.665], [9.392, 4.475, 10.638], [2.683, 0.517, 9.603], [1.35, 4.02, 5.605], [6.664, 10.69, 14.572], [0.034, 3.964, 6.59], [1.334, 1.346, 9.867], [4.145, 1.028, 14.155], [3.249, 5.728, 5.836], [6.077, 6.374, 8.443], [7.47, 6.648, 5.616], [9.884, 5.92, 9.929], [10.25, 1.578, 9.985], [3.808, 7.034, 6.6], [4.119, 4.101, 11.471], [4.357, 3.798, 9.893], [5.039, 7.69, 5.771], [8.497, 10.21, 11.386], [9.8, 4.627, 12.175], [7.112, 0.578, 11.061], [3.596, 2.825, 12.307], [6.761, 5.386, 11.245], [6.71, 7.757, 7.876], [0.316, 5.029, 7.781], [6.778, 10.116, 9.741], [4.361, 9.243, 11.224], [4.504, 6.445, 7.974], [2.979, 3.756, 7.677], [8.167, 9.251, 10.033], [3.192, 10.387, 11.012], [7.784, 4.328, 10.514], [4.164, 3.02, 8.501], [3.312, 4.972, 15.442], [5.09, 9.606, 12.591], [4.05, 3.232, 5.353], [2.003, 6.247, 9.532], [5.555, 2.891, 5.938], [5.198, 10.27, 14.099], [9.461, 0.794, 8.784], [3.743, 1.508, 8.909], [9.966, 0.881, 7.254], [5.393, 9.326, 9.983], [0.534, 10.145, 6.942], [2.902, 4.169, 6.085], [2.411, 9.718, 8.681], [6.146, 6.286, 10.035], [6.595, 4.036, 5.425], [5.567, 4.585, 11.995], [0.008, 2.388, 6.978], [4.106, 3.728, 14.705], [8.925, 9.266, 12.577], [1.194, 7.328, 11.793], [3.68, 7.778, 11.14], [0.559, 6.25, 8.792], [9.084, 4.483, 6.024], [3.408, 2.441, 13.911], [1.488, 8.949, 7.595], [3.027, 5.294, 11.671], [8.576, 0.774, 6.444], [6.12, 1.372, 5.762], [6.996, 5.216, 7.725], [7.029, 0.372, 6.698], [2.465, 6.694, 11.043], [2.605, 8.134, 6.709], [6.599, 0.377, 8.323], [6.583, 7.89, 6.252], [0.636, 2.899, 16.407], [8.042, 7.659, 17.41], [6.802, 5.898, 23.351], [1.883, 0.65, 21.545], [9.17, 0.639, 19.054], [2.994, 9.397, 21.826], [8.555, 2.363, 19.809], [9.66, 4.148, 21.346], [7.573, 6.182, 12.353], [6.115, 4.309, 19.49], [6.912, 3.23, 15.133], [2.798, 4.167, 18.707], [4.36, 2.4, 23.315], [6.14, 4.571, 16.334], [0.408, 0.646, 22.932], [4.413, 0.65, 21.351], [9.608, 2.399, 23.306], [2.997, 2.4, 21.835], [8.244, 5.897, 21.823], [9.607, 5.902, 23.302], [6.803, 9.393, 23.351], [4.278, 0.649, 18.059], [1.551, 2.398, 23.359], [5.658, 0.644, 22.936], [4.41, 4.147, 21.351], [5.676, 8.946, 19.218], [2.482, 6.086, 14.6], [7.129, 4.145, 21.544], [7.291, 7.655, 19.204], [5.657, 7.645, 22.929], [7.289, 4.081, 17.883], [5.658, 4.146, 22.936], [8.246, 2.397, 21.828], [2.868, 2.387, 19.693], [8.071, 5.788, 19.731], [1.88, 4.148, 21.545], [9.7, 6.455, 14.293], [8.253, 9.426, 19.734], [9.658, 7.646, 21.34], [7.13, 0.646, 21.541], [2.956, 5.925, 19.631], [9.588, 10.35, 15.582], [3.277, 7.832, 15.526], [0.405, 4.148, 22.934], [9.384, 6.632, 16.254], [2.994, 5.899, 21.829], [1.55, 5.9, 23.353], [9.662, 0.651, 21.344], [0.334, 7.848, 16.754], [4.408, 7.645, 21.345], [6.803, 2.394, 23.355], [5.803, 0.563, 19.226], [1.732, 1.177, 16.883], [0.462, 10.296, 18.555], [2.456, 0.65, 18.793], [7.368, 0.636, 17.934], [5.879, 2.419, 19.834], [4.694, 4.104, 17.997], [9.613, 2.019, 17.466], [0.405, 7.647, 22.926], [2.97, 9.411, 19.734], [1.877, 7.648, 21.534], [4.36, 9.395, 23.301], [8.244, 9.396, 21.821], [0.653, 9.772, 16.501], [3.216, 8.037, 17.403], [7.128, 7.647, 21.534], [1.552, 9.394, 23.351], [4.02, 7.708, 19.189], [9.609, 9.398, 23.296], [4.358, 5.9, 23.306], [7.45, 5.808, 15.578], [7.11, 8.864, 15.885], [4.769, 8.989, 15.008], [0.064, 0.956, 13.704], [8.019, 1.442, 15.916], [0.925, 3.591, 18.418], [5.634, 6.394, 19.058], [9.531, 7.183, 12.341], [1.85, 2.494, 14.339], [2.379, 4.298, 16.586], [9.691, 2.759, 14.882], [1.616, 9.305, 12.885], [1.164, 4.624, 13.428], [1.972, 9.24, 15.012], [8.515, 4.466, 14.156], [9.38, 4.095, 18.87], [4.528, 5.926, 15.957]]}, "notes_on_the_results": {"known_limit": "Where our DFT code holds a lanthanide's 4f shell in the core, it uses pslibrary's PAW files with an added f projector. That projector was set by agreement with VASP, so a repeat in VASP isn't wholly independent. "}, "run_times": ["melt and quench of 2 cells with the learned potential PET-MAD, 64 runs (160 atoms): 2,062 to 4,887 s each on 4 vCPUs (AMD EPYC, Intel Xeon).", "r²SCAN relaxation in our DFT code, 120 runs (160 atoms): 135 to 909 s each on 16 vCPUs (AMD EPYC, Intel Xeon).", "HSE06 single point in our DFT code, 3 runs (160 atoms): 547 to 818 s each on 16 vCPUs (AMD EPYC)."]}